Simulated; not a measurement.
{"formula": "ZnGaSn", "space_group": "I4mm", "property": "Mössbauer parameters", "of": {"nucleus": "119Sn"}, "method": {"name": "r²SCAN", "program": "dft", "known_error": "In our tests its isomer shifts missed 27 measured ones by 0.12 mm/s on average, and its splittings were typically a quarter off, and too large for tin(II)."}, "notes": ["The parameters are for atoms at rest. Velocities are for the γ ray of 23.87 keV. The splitting has the sign of eQVzz, for the excited level's tabulated quadrupole moment Q of −132 mb (Stone, IAEA, INDC(NDS)-0833, 2021).", "The isomer shift is against CaSnO₃ or SnO₂, from the density at the nucleus by a straight line that is fitted to the measured shifts of 27 sites. How well it ranks similar crystals hasn't been tested.", "Spin–orbit coupling is left out, which can move the gradients at and beside Sn. In our tests it moved some heavy elements' by next to nothing, and Bi's in Bi₂Se₃ by over half.", "The remaining notes are on the crystal's structure and ground state.", "r²SCAN puts grey tin, the reference for Sn, about 0.1 eV per atom too far below white tin, the metal (against the real difference in Mehl et al., arXiv:2010.07168). So a metal's formation energy can be about 0.1 eV too high for each Sn atom, as our fit to measured intermetallics also finds, with a wide scatter. That changes its energy above the hull only where elemental Sn is a competing phase."], "structure": {"cell": {"a": 3.122, "c": 12.424}, "sites": [["Zn", "2a", 0, 0, 0], ["Ga", "2a", 0, 0, 0.3657], ["Sn", "2a", 0, 0, 0.6738]], "relaxed_in": "r²SCAN", "starting_structure": "a calculated one from the Alexandria database"}, "values": {"sites": {"Sn": {"isomer_shift_mm_per_s": 2.75, "quadrupole_splitting_mm_per_s": -0.14, "Vzz_1e21_V_per_m2": 1.75, "asymmetry": 0, "Vzz_axis": "along c"}}}, "ground_state": {"method": "r²SCAN", "program": "dft", "energy_above_hull_meV_per_atom": 217, "magnetic_order": "none"}, "notes_on_the_results": {"notes": ["At Sn, a coarser mesh of k-points changes the quadrupole splitting by 0.02 mm/s.", "By Löwdin's projections, Sn's valence shell holds 1.63 s and 2.57 p electrons, of which the p orbital along the axis of Vzz holds 0.90 electrons, and the two across it 0.84 each on average. These counts move charge from anions to cations, so they compare only between sites with like neighbours, and to about 0.03 electron. In our tests an imbalance of under 0.2 electron followed the gradient poorly. In a few test crystals an s electron was worth about +3.6 mm/s of shift, and a p electron −0.4."]}, "run_times": {"this_property": ["r²SCAN single point with electric field gradients (3 atoms, 18,000 k-points): 35 s on 16 vCPUs (Intel Xeon).", "r²SCAN single point with electric field gradients (3 atoms, 6,561 k-points): 43 s on 4 vCPUs (Intel Xeon).", "r²SCAN single point (3 atoms, 3,888 k-points): 34 s on 4 vCPUs (Intel Xeon).", "Together these used 14 vCPU-minutes."]}}